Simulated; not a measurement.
{"material": "Pnma IrGe(001) on I4/mmm ZrAl₃(001)", "family": "joints between two conductors", "design": {"substrate": "ZrAl3", "film": "IrGe", "fit": 1}, "method": "One abrupt interface between two stoichiometric slabs in vacuum, at 0 K, with the film strained to the substrate. Indices are on the axes of each space group's standard setting. Each crystal was relaxed beforehand in r²SCAN+rVV10 in VASP. The learned potential PET-MAD ranked its faces and endings, and with D3 chose the arrangement, and but for magnetic metals and some other magnets set the film's thinning and inner displacements and each slab's far face, which DFT holds as they are. r²SCAN+rVV10 in our DFT code (PAW, 480 eV, dipole correction) relaxed up to 6 Å on each side of the interface, and the same atoms of each slab alone, for up to three pairs of endings. The values are those of the pair with the highest work of separation less the cost of its two cuts, which is the potential's less what the bare slabs gain in DFT.", "check_against_measurements": {"summary": "The works were compared with published values for 30 pairs. The 6 pairs of solid elements, whose values rest on estimated surface energies, were 0.27 J/m² off (root mean square), but the 24 of a metal on a carbide, nitride or boride, mostly measured as liquid drops and then raised by 28% (the median by which the solid metals' calculated surface energies exceed their liquids' measured surface tensions), were 1.3 J/m² too high on average, and their differences hardly beat predicting none (1.15 against 1.26 J/m²). The work functions of 41 faces, nearly all of elements, were 0.31 eV off, and 0.11 eV too low on average. Works between other compounds, and the distance, are unchecked. About a fifth of the library was added after this comparison: most of its magnets, ordered alloys and semimetals, every crystal of over 24 atoms, and those with Pr, Nd or a noble gas.", "properties": {"work of separation": {"bar": "missed, with an error in a change of 1.18 J/m², against a bar of 0.45 and 1.44 for predicting no change", "least_change_taken_as_resolved": "1.45 J/m²"}, "contact potential": {"bar": "missed, with an error in a change of 0.41 eV, against a bar of 0.30 and 0.82 for predicting no change", "least_change_taken_as_resolved": "0.45 eV"}}}, "warnings": ["Nothing tests how far the two crystals would react in time, or whether this interface could be grown. Other faces, endings or oxygen contents can give very different values."], "caution": "Some of these results are doubtful; see the notes after them.", "substrate": {"formula": "ZrAl3", "space_group": "I4/mmm", "lattice_lengths_A": [3.994, 3.994, 17.179], "face": "(001)", "cells_in_the_ending": 1, "outer_planes_before_relaxing": "ZrAl, Al₂ at 2.2 Å", "on_the_relaxed_bare_face": "each element's outermost atom lies at a depth of 0.0 Å for Al and 0.2 Å for Zr", "bare_work_function_eV": 4.26}, "film": {"formula": "IrGe", "space_group": "Pnma", "lattice_lengths_A": [5.56, 3.551, 6.255], "face": "(001)", "cells_in_the_ending": 1, "outer_planes_before_relaxing": "Ge, Ir at 0.8 Å, Ir at 1.3 Å, Ge at 2.2 Å", "on_the_relaxed_bare_face": "each element's outermost atom lies at a depth of 0.0 Å for Ge and 0.9 Å for Ir", "note": "The lattice lengths are the unstrained crystal's, and the bare levels the strained film's.", "bare_work_function_eV": 4.71}, "fit": "5 cells of IrGe(001) on 6 of ZrAl₃(001), with [120] along [2-10], in 95.7 Å² and 176 atoms; the film is strained by +0.6% and −3.6% in the plane and +1.6% along its normal", "values": {"work_of_separation_J_per_m2": 2.99, "shortest_distance_across_A": 2.48, "contact_potential_eV": 0.45}, "standard_errors": {"work_of_separation_J_per_m2": 0.1, "contact_potential_eV": 0.01, "shortest_distance_across_A": 0.04}, "definitions": {"work_of_separation_J_per_m2": "The energy to part the interface into two relaxed slabs, with the film still strained.", "shortest_distance_across_A": "The shortest distance between an atom of the substrate and one of the film.", "contact_potential_eV": "The film's work function less the substrate's, on the bare faces that join.", "standard_errors": "Rough allowances for tied endings, a field in a slab, charge in r²SCAN's bands or a semimetal's gap on the k-mesh. They aren't statistical, and leave out the method's own error."}, "search": ["the learned potential PET-MAD, with D3's dispersion, relaxed 32 placings of 2 pairs of endings, and has a work of separation of 3.05 J/m² for this one", "ZrAl₃ ends, before relaxing and in one cell of its face, in ZrAl, Al₂ at 2.2 Å", "IrGe ends, before relaxing and in one cell of its face, in Ge, Ir at 0.8 Å, Ir at 1.3 Å, Ge at 2.2 Å"], "other_endings": ["in the same DFT with ZrAl₃ ending in Al₂, ZrAl at 2.2 Å, which ranks 0.17 J/m² behind: contact potential +0.48 eV and work of separation 2.79 J/m², with a bare work function of 4.24 eV for ZrAl₃ and Ge–Al nearest across (its joined cell's furthest atom, of Al, moved 1.32 Å; less sure, for a rearranged joined cell)", "another pair of endings ties with the first, in this ranking or in the potential's alone, so its values could have come first"], "bonding": "shortest distance across 2.48 Å (Ge–Al, the film's atom first); contacts within 1.17 times their covalent radii and 0.7 Å of both atoms' shortest: Ge–Al 5.2 per nm² at 2.48–2.70 Å, Ir–Al 7.3 per nm² at 2.50–2.85 Å, Ge–Zr 10.4 per nm² at 2.60–3.08 Å, Ir–Zr 10.4 per nm² at 2.69–3.24 Å", "structure": {"cell_A": [[3.994, 7.988, 0.0], [-7.988, 7.988, 0.0], [0.0, 0.0, 43.2]], "symbols": "Al Al Al Zr Al Al Zr Al Al Al Al Zr Al Al Zr Al Al Al Al Zr Al Al Zr Al Al Al Al Zr Al Al Zr Al Al Al Al Zr Al Al Zr Al Al Al Al Zr Al Al Zr Al Al Al Al Zr Al Al Zr Al Al Al Al Zr Al Al Zr Al Al Al Al Zr Al Al Zr Al Al Al Al Zr Al Al Zr Al Al Al Al Zr Al Al Zr Al Al Al Al Zr Al Al Zr Al Ge Ir Ir Ge Ge Ir Ir Ge Ge Ir Ir Ge Ge Ir Ir Ge Ge Ir Ir Ge Ge Ir Ir Ge Ge Ir Ir Ge Ge Ir Ir Ge Ge Ir Ir Ge Ge Ir Ir Ge Ge Ir Ir Ge Ge Ir Ir Ge Ge Ir Ir Ge Ge Ir Ir Ge Ge Ir Ir Ge Ge Ir Ir Ge Ge Ir Ir Ge Ge Ir Ir Ge Ge Ir Ir Ge Ge Ir Ir Ge", "substrate_atoms": 96, "positions_from_the_learned_potential_A": [[-2.0, 7.99, 7.5], [-0.01, 5.99, 7.5], [-0.01, 11.98, 9.6], [-2.0, 5.99, 9.7], [-0.0, 5.99, 11.73], [-2.0, 7.99, 11.73], [-2.0, 5.99, 13.75], [-0.0, 7.99, 13.86], [-0.0, 5.99, 16.0], [-2.0, 7.99, 16.0], [-2.0, 5.99, 18.11], [-0.03, 8.02, 18.26], [-1.93, 4.0, 20.31], [-4.02, 6.0, 20.34], [-3.91, 3.96, 22.22], [-1.98, 6.04, 22.59], [-2.0, 11.98, 7.5], [-0.01, 9.98, 7.5], [-4.0, 7.99, 9.6], [-2.0, 9.98, 9.7], [-0.0, 9.98, 11.73], [-2.0, 11.98, 11.73], [-2.0, 9.98, 13.75], [-0.0, 11.98, 13.86], [-0.0, 9.98, 16.0], [-2.0, 11.98, 16.0], [-2.01, 9.99, 18.13], [-3.96, 4.0, 18.27], [-2.07, 7.99, 20.42], [-4.0, 9.99, 20.33], [-4.2, 7.86, 22.63], [-2.15, 10.12, 22.26], [-5.99, 7.99, 7.5], [-4.0, 5.99, 7.5], [-4.0, 11.98, 9.6], [-2.0, 13.98, 9.7], [-4.0, 5.99, 11.73], [-5.99, 7.99, 11.73], [-2.0, 13.98, 13.75], [-3.99, 7.99, 13.86], [-3.99, 5.99, 16.0], [-5.99, 7.99, 16.0], [-1.99, 13.96, 18.07], [-3.99, 7.96, 18.25], [-2.05, 11.94, 20.24], [-3.89, 13.87, 20.26], [-4.63, 12.07, 23.26], [-2.16, 13.66, 22.4], [1.99, 3.99, 7.5], [-4.0, 9.98, 7.5], [3.99, 7.99, 9.6], [-5.99, 9.98, 9.7], [-4.0, 9.98, 11.73], [1.99, 3.99, 11.73], [-5.99, 9.98, 13.75], [-3.99, 11.98, 13.86], [-3.99, 9.98, 16.0], [2.0, 3.99, 16.0], [-5.98, 9.97, 18.12], [-3.99, 11.97, 18.18], [-5.97, 7.94, 20.27], [-0.02, 2.0, 20.27], [-4.03, 15.91, 22.27], [-6.06, 9.9, 22.08], [1.99, 7.99, 7.5], [-4.0, 13.98, 7.5], [-0.01, 3.99, 9.6], [1.99, 5.99, 9.7], [-4.0, 13.98, 11.73], [1.99, 7.99, 11.73], [2.0, 5.99, 13.75], [3.99, 7.99, 13.86], [-3.99, 13.98, 16.0], [2.0, 7.99, 16.0], [1.99, 6.01, 18.16], [-7.97, 7.99, 18.25], [-5.87, 11.91, 20.26], [-0.11, 6.06, 20.25], [0.16, 4.08, 22.3], [1.99, 6.06, 21.73], [-2.0, 3.99, 7.5], [-0.01, 2.0, 7.5], [-0.01, 7.99, 9.6], [1.99, 9.98, 9.7], [-0.0, 2.0, 11.73], [-2.0, 3.99, 11.73], [2.0, 9.98, 13.75], [-0.0, 3.99, 13.86], [-0.0, 2.0, 16.0], [-2.0, 3.99, 16.0], [-1.99, 2.01, 18.05], [0.01, 4.0, 18.27], [1.99, 8.12, 20.22], [-0.04, 9.99, 20.27], [0.05, 8.09, 22.41], [-1.74, 2.01, 23.18], [-4.18, 6.47, 35.7], [-1.07, 12.23, 34.97], [-6.28, 6.68, 34.52], [-5.4, 8.9, 33.67], [-1.54, 13.17, 32.7], [-4.66, 7.44, 31.85], [-5.86, 9.84, 31.34], [-6.72, 7.55, 30.49], [-4.2, 6.53, 29.51], [-1.1, 12.23, 28.66], [-6.27, 6.62, 28.11], [-5.39, 8.86, 27.41], [-1.52, 13.25, 26.23], [-4.46, 7.67, 25.55], [-5.94, 9.89, 24.54], [-6.53, 7.38, 24.45], [1.41, 3.28, 35.7], [0.52, 1.05, 34.97], [-0.69, 3.48, 34.52], [0.19, 5.71, 33.67], [0.06, 1.98, 32.7], [0.93, 4.24, 31.85], [-0.27, 6.64, 31.34], [-1.13, 4.36, 30.49], [1.39, 3.33, 29.51], [-7.46, 9.03, 28.66], [-0.65, 3.44, 28.14], [0.22, 5.66, 27.3], [0.2, 2.07, 26.3], [1.11, 4.35, 25.41], [-0.52, 6.53, 24.68], [-1.2, 4.17, 24.54], [-0.98, 8.07, 35.7], [-1.87, 5.84, 34.97], [-3.08, 8.27, 34.52], [-2.2, 10.5, 33.67], [-2.34, 6.78, 32.7], [-1.47, 9.03, 31.85], [-2.67, 11.43, 31.34], [-3.52, 9.15, 30.49], [-1.01, 8.13, 29.51], [-1.82, 5.85, 28.69], [-3.07, 8.22, 28.18], [-2.15, 10.44, 27.47], [-2.31, 6.7, 26.39], [-1.55, 8.96, 25.71], [-2.05, 11.9, 24.17], [-3.46, 9.75, 24.48], [-3.38, 12.86, 35.7], [-4.27, 10.64, 34.97], [2.51, 5.08, 34.52], [3.39, 7.31, 33.67], [-4.73, 11.57, 32.7], [-3.86, 13.83, 31.85], [2.93, 8.24, 31.34], [2.07, 5.95, 30.49], [-3.4, 12.92, 29.51], [-4.26, 10.65, 28.61], [-5.45, 13.04, 28.15], [3.41, 7.31, 27.29], [-4.76, 11.5, 26.33], [-3.97, 13.63, 25.43], [3.08, 8.33, 24.95], [1.86, 6.37, 24.17], [2.21, 9.67, 35.7], [1.32, 7.44, 34.97], [0.11, 9.87, 34.52], [-3.0, 4.11, 33.67], [0.86, 8.38, 32.7], [-2.27, 2.64, 31.85], [-3.46, 5.04, 31.34], [-0.33, 10.75, 30.49], [2.19, 9.72, 29.51], [1.32, 7.42, 28.62], [0.16, 9.81, 28.16], [-3.05, 4.2, 27.39], [0.84, 8.21, 26.27], [-2.31, 2.56, 25.83], [-3.46, 5.18, 24.8], [-0.16, 10.3, 24.31]], "relaxed_positions_A": [[-2.0, 7.99, 7.5], [-0.01, 5.99, 7.5], [-0.01, 11.98, 9.6], [-2.0, 5.99, 9.7], [-0.0, 5.99, 11.73], [-2.0, 7.99, 11.73], [-2.0, 5.99, 13.75], [0.0, 7.99, 13.86], [0.0, 5.99, 16.0], [-2.0, 7.99, 16.0], [-1.99, 6.0, 18.14], [-0.02, 8.02, 18.26], [-1.94, 4.0, 20.31], [-4.0, 6.0, 20.36], [-3.9, 3.96, 22.26], [-1.98, 6.04, 22.58], [-2.0, 11.98, 7.5], [-0.01, 9.98, 7.5], [-4.0, 7.99, 9.6], [-2.0, 9.98, 9.7], [-0.0, 9.98, 11.73], [-2.0, 11.98, 11.73], [-2.0, 9.98, 13.75], [0.0, 11.98, 13.86], [0.0, 9.98, 16.0], [-2.0, 11.98, 16.0], [-2.01, 9.99, 18.14], [-3.97, 4.0, 18.25], [-2.08, 8.0, 20.43], [-4.0, 9.98, 20.34], [-4.23, 7.82, 22.72], [-2.14, 10.13, 22.27], [-5.99, 7.99, 7.5], [-4.0, 5.99, 7.5], [-4.0, 11.98, 9.6], [-2.0, 13.98, 9.7], [-4.0, 5.99, 11.73], [-5.99, 7.99, 11.73], [-2.0, 13.98, 13.75], [-3.99, 7.99, 13.86], [-3.99, 5.99, 16.0], [-5.99, 7.99, 16.0], [-1.99, 13.97, 18.09], [-3.99, 7.96, 18.25], [-2.03, 11.94, 20.24], [-3.9, 13.88, 20.27], [-4.69, 12.08, 23.38], [-2.16, 13.64, 22.44], [1.99, 3.99, 7.5], [-4.0, 9.98, 7.5], [3.99, 7.99, 9.6], [-5.99, 9.98, 9.7], [-4.0, 9.98, 11.73], [1.99, 3.99, 11.73], [-5.99, 9.98, 13.75], [-3.99, 11.98, 13.86], [-3.99, 9.98, 16.0], [2.0, 3.99, 16.0], [-5.98, 9.97, 18.16], [-3.99, 11.98, 18.19], [-5.97, 7.94, 20.3], [-0.02, 2.0, 20.3], [-4.04, 15.89, 22.3], [-6.06, 9.89, 22.14], [1.99, 7.99, 7.5], [-4.0, 13.98, 7.5], [-0.01, 3.99, 9.6], [1.99, 5.99, 9.7], [-4.0, 13.98, 11.73], [1.99, 7.99, 11.73], [2.0, 5.99, 13.75], [3.99, 7.99, 13.86], [-3.99, 13.98, 16.0], [2.0, 7.99, 16.0], [2.0, 6.0, 18.2], [-7.97, 7.99, 18.25], [-5.9, 11.9, 20.27], [-0.12, 6.06, 20.27], [0.13, 4.08, 22.31], [1.98, 6.06, 21.76], [-2.0, 3.99, 7.5], [-0.01, 2.0, 7.5], [-0.01, 7.99, 9.6], [1.99, 9.98, 9.7], [-0.0, 2.0, 11.73], [-2.0, 3.99, 11.73], [2.0, 9.98, 13.75], [0.0, 3.99, 13.86], [0.0, 2.0, 16.0], [-2.0, 3.99, 16.0], [-1.99, 2.01, 18.06], [0.01, 4.0, 18.26], [1.98, 8.13, 20.25], [-0.04, 9.99, 20.3], [0.06, 8.09, 22.44], [-1.75, 2.0, 23.25], [-4.18, 6.47, 35.75], [-1.08, 12.23, 35.01], [-6.28, 6.67, 34.56], [-5.4, 8.9, 33.71], [-1.54, 13.17, 32.74], [-4.67, 7.43, 31.9], [-5.86, 9.84, 31.39], [-6.72, 7.55, 30.54], [-4.21, 6.53, 29.55], [-1.1, 12.23, 28.7], [-6.28, 6.61, 28.19], [-5.39, 8.86, 27.43], [-1.55, 13.26, 26.28], [-4.44, 7.62, 25.58], [-5.91, 9.86, 24.64], [-6.54, 7.37, 24.48], [1.41, 3.27, 35.75], [0.52, 1.05, 35.01], [-0.69, 3.48, 34.56], [0.19, 5.71, 33.71], [0.06, 1.98, 32.74], [0.93, 4.24, 31.9], [-0.27, 6.64, 31.39], [-1.13, 4.36, 30.54], [1.39, 3.33, 29.55], [-7.46, 9.03, 28.72], [-0.65, 3.43, 28.2], [0.23, 5.64, 27.35], [0.2, 2.08, 26.35], [1.09, 4.35, 25.39], [-0.57, 6.53, 24.67], [-1.21, 4.15, 24.54], [-0.99, 8.07, 35.75], [-1.88, 5.84, 35.01], [-3.09, 8.27, 34.56], [-2.2, 10.5, 33.71], [-2.34, 6.78, 32.74], [-1.47, 9.03, 31.9], [-2.67, 11.43, 31.39], [-3.53, 9.15, 30.54], [-1.01, 8.13, 29.55], [-1.82, 5.84, 28.73], [-3.06, 8.22, 28.23], [-2.17, 10.46, 27.48], [-2.31, 6.69, 26.44], [-1.56, 8.96, 25.73], [-2.1, 11.87, 24.2], [-3.45, 9.74, 24.5], [-3.38, 12.86, 35.75], [-4.27, 10.63, 35.01], [2.51, 5.08, 34.56], [3.39, 7.3, 33.71], [-4.74, 11.57, 32.74], [-3.87, 13.82, 31.9], [2.92, 8.24, 31.39], [2.07, 5.95, 30.54], [-3.41, 12.92, 29.55], [-4.27, 10.64, 28.67], [-5.44, 13.05, 28.2], [3.41, 7.31, 27.36], [-4.79, 11.5, 26.4], [-3.99, 13.62, 25.47], [3.09, 8.31, 25.01], [1.83, 6.39, 24.21], [2.21, 9.67, 35.75], [1.32, 7.44, 35.01], [0.11, 9.87, 34.56], [-3.0, 4.11, 33.71], [0.85, 8.37, 32.74], [-2.27, 2.64, 31.9], [-3.47, 5.04, 31.39], [-0.33, 10.75, 30.54], [2.18, 9.72, 29.55], [1.32, 7.43, 28.67], [0.15, 9.82, 28.21], [-3.05, 4.18, 27.44], [0.84, 8.23, 26.33], [-2.31, 2.55, 25.85], [-3.47, 5.16, 24.84], [-0.18, 10.31, 24.35]], "largest_force_eV_per_A": 0.032}, "notes_on_the_results": {"warnings": ["The joined cell has rearranged, moving an atom of Zr in ZrAl₃ by 1.3 Å, and another search could end elsewhere."]}, "run_times": ["structure search with the learned potential PET-MAD and D3 (176 atoms): 249 s on 16 vCPUs (AMD EPYC).", "r²SCAN+rVV10 relaxation of a slab in our DFT code, 5 runs (80 to 176 atoms): 61 to 408 s each on 16 vCPUs (AMD EPYC, Intel Xeon).", "r²SCAN+rVV10 single point of a slab in our DFT code, 2 runs (176 atoms): 240 to 273 s each on 60 vCPUs (Intel Xeon).", "r²SCAN+rVV10 single point of a slab in our DFT code, 3 runs (80 to 96 atoms): 81 to 162 s each on 16 vCPUs (AMD EPYC)."]}